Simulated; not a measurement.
{"series": "Nb through openings in monolayer 1H-TaS₂", "what_changes": "the opening", "about": "These values are gathered from the members' own records, and the series may have further members that aren't given here. A pair of members is compared in the methods that have both. The methods disagree on it if two put it in opposite orders, each by more than any stated margin, and it's otherwise too close to tell if one is within that margin. Signs are counted likewise. A percentage is null where the mean size is within the margin. Agreement between methods doesn't show that they're right.", "quantities": [{"quantity": "the barrier for one neutral atom to pass through, from where it lands on the upper face (0 where it falls into the opening; a low one can hide a deep trap, as it leaves out the energy to get away), in eV", "methods_and_checks": ["Plane-wave PAW DFT in our DFT code, on a neutral, free-standing sheet. r²SCAN+rVV10 (in TaS₂ and NbS₂, rev-vdW-DF2) relaxed the minima and paths, which the learned potential PET-MAD-S 1.6 proposed, and the other functionals are single points at its structures. The barriers are unchecked, as we found no measured one for a metal's passage through a known opening. Against related measurements, mostly on supported sheets or bulk crystals, r²SCAN+rVV10 missed two of our marks. Taking a top under the free atom's energy plus 0.3 eV as passable, it gave 4 of 5 reported outcomes (3 of them inferred with DFT's help), but not the only one that was blocked, Au at bilayer silica. For K on graphene it gave a binding 46% (0.46 eV) stronger, and a height just over 7% lower, than those on graphite, against marks of 25% and 7%. It met our marks on 6 bond lengths in graphene's holes (1.2% off on average; 4 are EXAFS fits of N-doped carbon powders) and on adatoms' sites and magnetism (5 of 6 right, but not Co's site). The search can miss a lower path or minimum. A second one, with other random starts and twice the effort, moved 5 of 58 random cases' barriers by over 0.1 eV: one down by 0.4 eV (53%), and four up by 8 to 14%. Another learned potential led DFT to a barrier over 0.1 eV lower in 2 of 27 (by 4 to 5%), and to such a deeper minimum in 1 of 28 (by 7% of its binding). Cells about twice as large moved 10 barriers by 0.05 eV on average (1.5% of their mean, but 45% of the smallest), and their binding energies by up to 7%, though the cases that depend most on the k-mesh weren't among them. In 4 cases VASP, on the same structures, differed by up to 0.02 eV in the barrier (at most 8%) and up to 0.13 eV in the binding energy (29% of that one)."], "members": [{"member": "O in place of one S of the upper face", "rev-vdW-DF2": 3.07, "r²SCAN+rVV10": 3.24, "RPBE": 3.06}, {"member": "no defect", "rev-vdW-DF2": 2.93, "r²SCAN+rVV10": 3.23, "RPBE": 2.99}, {"member": "one S vacancy in the upper face", "note": "On the way from below the atom meets a trap, out of which it has to climb about 2.3 eV in rev-vdW-DF2, more than the barrier from that side.", "rev-vdW-DF2": 2.16, "r²SCAN+rVV10": 2.21, "RPBE": 2.26}, {"member": "one Ta vacancy", "note": "From above the atom relaxes as far as it does from below, so no barrier was found on the way in. What holds it back is the depth of its minimum. Another drop stopped further out, at a height of 2.3 Å and 5.1 eV higher in rev-vdW-DF2, and the hop in from there wasn't climbed. In rev-vdW-DF2 the opening holds the atom 5.9 eV more tightly than the perfect sheet does, so getting away costs more than passing.", "rev-vdW-DF2": 0.0}, {"member": "two S vacancies, one in each face and as close as they can be", "rev-vdW-DF2": 2.57, "r²SCAN+rVV10": 2.73, "RPBE": 2.81}], "agreement": {"margin": 0.1, "all methods": {"on_each_member's_sign": {"agree": 4, "disagree": 0}, "on_each_pair's_order": {"agree": 5, "disagree": 0, "too_close_to_tell": 1}}, "r²SCAN+rVV10 against rev-vdW-DF2": {"on_each_member's_sign": {"agree": 4, "disagree": 0}, "on_each_pair's_order": {"agree": 5, "disagree": 0, "too_close_to_tell": 1}, "mean_difference": 0.17, "mean_absolute_difference_as_percent_of_the_mean_size": 6.3, "mean_absolute_difference_in_changes_between_members_as_percent_of_their_mean_size": 24.6}, "RPBE against rev-vdW-DF2": {"on_each_member's_sign": {"agree": 4, "disagree": 0}, "on_each_pair's_order": {"agree": 5, "disagree": 0, "too_close_to_tell": 1}, "mean_difference": 0.0975, "mean_absolute_difference_as_percent_of_the_mean_size": 3.8, "mean_absolute_difference_in_changes_between_members_as_percent_of_their_mean_size": 25.6}}}, {"quantity": "the atom's binding energy in the deepest minimum that was found at the opening with the sheet's atoms in their places, from the free atom (positive where it binds), in eV", "methods_and_checks": ["Plane-wave PAW DFT in our DFT code, on a neutral, free-standing sheet. r²SCAN+rVV10 (in TaS₂ and NbS₂, rev-vdW-DF2) relaxed the minima and paths, which the learned potential PET-MAD-S 1.6 proposed, and the other functionals are single points at its structures. The barriers are unchecked, as we found no measured one for a metal's passage through a known opening. Against related measurements, mostly on supported sheets or bulk crystals, r²SCAN+rVV10 missed two of our marks. Taking a top under the free atom's energy plus 0.3 eV as passable, it gave 4 of 5 reported outcomes (3 of them inferred with DFT's help), but not the only one that was blocked, Au at bilayer silica. For K on graphene it gave a binding 46% (0.46 eV) stronger, and a height just over 7% lower, than those on graphite, against marks of 25% and 7%. It met our marks on 6 bond lengths in graphene's holes (1.2% off on average; 4 are EXAFS fits of N-doped carbon powders) and on adatoms' sites and magnetism (5 of 6 right, but not Co's site). The search can miss a lower path or minimum. A second one, with other random starts and twice the effort, moved 5 of 58 random cases' barriers by over 0.1 eV: one down by 0.4 eV (53%), and four up by 8 to 14%. Another learned potential led DFT to a barrier over 0.1 eV lower in 2 of 27 (by 4 to 5%), and to such a deeper minimum in 1 of 28 (by 7% of its binding). Cells about twice as large moved 10 barriers by 0.05 eV on average (1.5% of their mean, but 45% of the smallest), and their binding energies by up to 7%, though the cases that depend most on the k-mesh weren't among them. In 4 cases VASP, on the same structures, differed by up to 0.02 eV in the barrier (at most 8%) and up to 0.13 eV in the binding energy (29% of that one)."], "members": [{"member": "O in place of one S of the upper face", "rev-vdW-DF2": 7.27, "r²SCAN+rVV10": 6.5, "RPBE": 6.16}, {"member": "no defect", "rev-vdW-DF2": 6.88, "r²SCAN+rVV10": 5.94, "RPBE": 5.81}, {"member": "one S vacancy in the upper face", "rev-vdW-DF2": 6.49, "r²SCAN+rVV10": 5.96, "RPBE": 5.4}, {"member": "one Ta vacancy", "rev-vdW-DF2": 12.8, "r²SCAN+rVV10": 12.75, "RPBE": 11.77}, {"member": "two S vacancies, one in each face and as close as they can be", "note": "In rev-vdW-DF2 a minimum with an atom of the sheet out of its place lies 0.09 eV deeper.", "rev-vdW-DF2": 6.86, "r²SCAN+rVV10": 6.29, "RPBE": 5.8}], "agreement": {"margin": 0.1, "all methods": {"on_each_member's_sign": {"agree": 5, "disagree": 0}, "on_each_pair's_order": {"agree": 8, "disagree": 0, "too_close_to_tell": 2}}, "r²SCAN+rVV10 against rev-vdW-DF2": {"on_each_member's_sign": {"agree": 5, "disagree": 0}, "on_each_pair's_order": {"agree": 8, "disagree": 0, "too_close_to_tell": 2}, "mean_difference": -0.572, "mean_absolute_difference_as_percent_of_the_mean_size": 7.1, "mean_absolute_difference_in_changes_between_members_as_percent_of_their_mean_size": 15.5}, "RPBE against rev-vdW-DF2": {"on_each_member's_sign": {"agree": 5, "disagree": 0}, "on_each_pair's_order": {"agree": 9, "disagree": 0, "too_close_to_tell": 1}, "mean_difference": -1.07, "mean_absolute_difference_as_percent_of_the_mean_size": 13.3, "mean_absolute_difference_in_changes_between_members_as_percent_of_their_mean_size": 1.5}}}]}